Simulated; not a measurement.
{"formula": "Y2RuZn", "space_group": "P4/mmm", "property": "optical response and colour of a metal", "method": {"name": "r²SCAN", "program": "dft", "known_error": "In our tests on 21 metals, its reflectance near 633 nm missed the measured one by 4 percentage points in the median, but by 19 to 28 in copper, TiN and AuAl₂, and in an earlier test by 38 in VN."}, "notes": ["The spectrum is that of independent particles, without local fields or spin–orbit coupling. The free electrons' damping isn't calculated, but taken as 0.1 eV. The transitions between bands are smeared by 0.1 eV, and their lifetimes, which would smooth peaks and dips, are left out.", "A reflectance is a flat surface's at normal incidence, and the colour is that of its mirror reflection in daylight. They and ε are means over polarisations. The film is free-standing and has that mean ε, and the sunlight is AM1.5G. The sphere is far smaller than the wavelength, and a value for a range is a mean over photon energy. The dip is the lowest clear local minimum from 390 to 750 nm, and its place is only rough.", "The lowest plasmon is taken as the first energy at which ε₁ rises through zero with an ε₂ under 2, or under 5 if that zero is sharp. The strongest peak of energy loss can lie far higher. Over 8 eV ε₁ often grazes zero, so the plasmon can be many eV wide, and another zero could have counted. Its energy hasn't been tested against measurement."], "structure": {"cell": {"a": 4.877, "c": 3.505}, "sites": [["Y", "2e", 0, 0.5, 0.5], ["Ru", "1a", 0, 0, 0], ["Zn", "1c", 0.5, 0.5, 0]], "relaxed_in": "r²SCAN", "starting_structure": "a calculated one from the Open Quantum Materials Database"}, "values": {"unscreened_plasma_energy_of_free_electrons_eV": 5.08, "least_unscreened_plasma_energy_over_polarisations_eV": 5.03, "polarisation_of_plasmon_and_onset": "none, as they are those of the mean ε", "lowest_plasmon_eV": 12.34, "interband_onset_eV": null, "reflectance_percent": {"450 nm": 46, "550 nm": 48, "633 nm": 49, "650 nm": 50}, "permittivity_at_633_nm": {"ε1": -0.6, "ε2": 14}, "dip_in_reflectance": {"wavelength_nm": 400, "reflectance_percent": 44}, "interband_ε2": {"0.5 eV": 46, "0.75 eV": 27, "1 eV": 18, "1.25 eV": 20, "1.5 eV": 17, "2 eV": 14, "3 eV": 12, "5 eV": 9.0}, "plasmonic_quality_−ε1/ε2_at_633_nm": 0.04, "colour_CIELAB": {"L*": 74, "a*": -1, "b*": 2, "C*": 2}, "sunlight_absorbed_by_an_opaque_piece_percent": 43, "daylight_through_a_10_nm_film_percent": 30, "width_of_hyperbolic_range_eV": 0.0, "absorption_of_a_small_sphere_in_water_um2_per_um3": {"400 to 700 nm": 17, "700 to 1350 nm": 7.3}, "mean_interband_ε2_from_800_to_2500_nm": 24}, "ground_state": {"method": "r²SCAN", "program": "dft", "energy_above_hull_meV_per_atom": 45, "magnetic_order": "none"}, "notes_on_the_results": {"notes": ["The free electrons' plasma energy is 5.08 eV (5.0 across c and 5.2 along c). The mean ε₁ first rises through zero at 2.00 eV, but with an ε₂ of 14 that is too damped to count as a plasmon. The lowest zero that is sharp, or has little loss, is the plasmon at 12.34 eV.", "The mean ε₂ of the transitions between bands is already over 1 at 0.3 eV, the lowest energy that is looked at, so no onset is given. A clear window, in which it stays under 1 just above the plasmon, is looked for only where the plasmon lies under 5 eV.", "The absorption of a small sphere of it in water has no strong, clear peak between 0.5 and 5 eV, but rises to 59 μm² per μm³ by 5 eV. The sphere's plasmon needs ε₁ near −3.5 and a small ε₂.", "From 2.28 eV to 3.07 eV, ε₁ is negative for one polarisation and positive for another, and that is the widest of several such stretches. But to count as hyperbolic it has to be larger in size than ε₂ in both, and no such range is 0.05 eV wide. Within that stretch it comes nearest at 2.44 eV, where ε is −1.7 + 15i across c and 2.9 + 11i along c.", "The remaining notes are on the crystal's structure and ground state.", "The crystal lies 45 meV per atom above another structure of this formula, one from OQMD in space group P4/mmm too but with its atoms arranged differently."]}, "run_times": {"this_property": ["r²SCAN single point with independent-particle optics (4 atoms, 686 k-points, 66 bands, k·p interpolation between the k-points): 22 s on 4 vCPUs (AMD EPYC)."]}}